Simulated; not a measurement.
{"formula": "Li2SrNb2O7", "space_group": "I4/mmm", "property": "refractive index and optical absorption", "method": {"name": "r²SCAN by independent particles, moved to HSE06's gap, without excitons, local fields, phonons or spin–orbit coupling", "program": "dft", "known_error": "In our tests on 54 crystals with direct gaps over 1.2 eV, it missed the refractive index measured below the gap by 3% on average, while Abbe numbers were about a quarter too high, and absorption near the edge was often only half the measured."}, "notes": ["The onsets share the error of HSE06's gap. In our tests on 25 oxides of early transition metals to which it gave 2 to 4 eV, HSE06 missed the measured gap, mostly an edge of absorption, by 0.4 eV on average, and was usually too wide.", "The remaining notes are on the crystal's structure and ground state.", "A measured crystal that otherwise matches it is reported with a distortion to a lower symmetry, which the calculated one lacks.", "The gap in r²SCAN is typically 20 to 30% too narrow, by our tests."], "values": {"refractive_index_at_long_wavelengths": 2.11, "electronic_permittivity": 4.44, "refractive_index_at_589_nm": 2.17, "refractive_index_at_589_nm_by_polarisation": {"across c": 2.17, "along c": 2.18}, "birefringence_at_long_wavelengths": 0.023, "birefringence_at_589_nm": 0.013, "abbe_number": 23, "onset_of_direct_absorption_at_1_per_μm_eV": 4.17, "onset_above_band_gap_eV": 1.2, "onset_of_direct_absorption_at_10_per_μm_eV": 4.29, "direct_absorption_at_589_nm_per_μm": 0, "efficiency_of_an_ideal_solar_cell_0.5_μm_thick_by_direct_absorption_percent": 0.2}, "structure": {"cell": {"a": 3.959, "c": 18.013}, "sites": [["Li", "4d", 0, 0.5, 0.25], ["Sr", "2a", 0, 0, 0], ["Nb", "4e", 0, 0, 0.3837], ["O", "2b", 0, 0, 0.5], ["O", "4e", 0, 0, 0.2801], ["O", "8g", 0, 0.5, 0.1058]], "relaxed_in": "r²SCAN", "starting_structure": "a calculated one from the Materials Project"}, "ground_state": {"method": "r²SCAN", "program": "dft", "energy_above_hull_meV_per_atom": 11, "magnetic_order": "none"}, "notes_on_the_results": {"notes": ["Every transition is moved up by 0.98 eV, which makes the least direct gap 3.47 eV, as in HSE06. The band gap in HSE06 is 2.98 eV, and without phonons nothing is absorbed between the two.", "The transition across r²SCAN's least direct gap, at Γ, is forbidden or nearly so: its Kane energy 2|p|²/m is under 0.01 eV. The first transition at that point whose mean Kane energy is 1 eV or more lies 0.72 eV higher.", "Direct absorption that is under 1 per μm, but can still matter in a thick piece, begins at the least direct gap of 3.47 eV.", "Some polarisation reaches 1 per μm at 4.16 eV, and at 4.91 eV all of them do, a spread of 0.75 eV. By axis, it is first reached at 4.16 eV across c and 4.91 eV along c.", "Up to 10 eV, the mean ε₂, smoothed, has peaks of 7.0 at 6.4 eV, 3.3 at 8.8 eV and 5.9 at 9.8 eV.", "Sunlight (AM1.5G) offers 2.0 mA/cm² above the band gap of 2.98 eV, of which a film 500 nm thick on a mirror, with no reflection at its front, absorbs 0.1 by direct transitions. With only the radiative loss of a perfect absorber with that gap, a film's efficiency would be 0.2%. With so indirect a gap a real film also absorbs with a phonon's help, as silicon does, and could be far more efficient."]}, "run_times": {"this_property": ["HSE06 single point with band energies (12 atoms, 64 k-points, bands at 2 k-points): 16 s on 16 vCPUs (AMD EPYC).", "r²SCAN single point with independent-particle optics, 2 runs (12 atoms, 147 k-points): 8 s (1 k-point for the optics, 32 empty bands) and 64 s (48 empty bands) on 4 vCPUs (AMD EPYC).", "Together these used 9.1 vCPU-minutes."]}}